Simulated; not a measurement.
{"formula": "CeCoIn5", "space_group": "P4/mmm", "property": "relaxed structure and ground state", "method": {"name": "revPBE+D3", "program": "dft", "in_general": "The crystal is relaxed with density functional theory in a plane-wave PAW code, using revPBE+D3, with spin. That is revPBE, a GGA functional, with the D3(BJ) correction for dispersion forces. DFT starts from a learned potential's guess (PET-MAD or PET-OMat) where that lies near the starting structure, and from the starting structure too where the guess goes far. A few collinear magnetic orders are tried wherever a moment survives, and the relaxation keeps the starting symmetry unless such an order lowers it. All this is at 0 K, for perfectly ordered crystals, without zero-point energy, spin–orbit coupling or a Hubbard U."}, "notes": ["Ce's 4f electrons are in the valence. Functionals often place such levels poorly, and we haven't tested revPBE+D3 on them."], "structure": {"cell": {"a": 4.563, "c": 7.44}, "sites": [["Ce", "1a", 0, 0, 0], ["Co", "1b", 0, 0, 0.5], ["In", "1c", 0.5, 0.5, 0], ["In", "4i", 0, 0.5, 0.3073]], "relaxed_in": "revPBE+D3", "starting_structure": "a measured one from the Crystallography Open Database", "before_relaxation": {"space_group": "P4/mmm", "cell": {"a": 4.601, "c": 7.54}, "sites": [["Ce", "1a", 0, 0, 0], ["Co", "1b", 0, 0, 0.5], ["In", "1c", 0.5, 0.5, 0], ["In", "4i", 0, 0.5, 0.3103]]}}, "values": {"volume_Å3_per_atom": 22.13, "density_g_per_cm3": 8.29, "formation_energy_eV_per_atom": -0.263, "band_gap_eV": 0.0, "magnetic_order": "ferromagnetic", "net_spin_moment_μB_per_formula_unit": 0.85, "largest_atomic_spin_moment_μB": 0.68}, "measured": ["Measured at an unlisted temperature: a = 4.601 Å and c = 7.540 Å (Izvestiya Akademii Nauk SSSR, Metally, page 213, 1989; COD 1524640). The relaxed volume is 3.0% smaller. In the measured cell, the relaxed fractional coordinates put every atom within 0.03 Å of its measured place."], "notes_on_the_results": {"notes": ["Relaxed CeCoIn₅: space group P4/mmm, 7 atoms in the primitive cell, 22.13 Å³ per atom, 8.29 g/cm³", "Neighbours: Ce has 12 In at 3.23 Å [cuboctahedron]. Co has 8 In at 2.69 Å [cube]. In1 has 4 Ce at 3.23 Å and 8 In at 3.23 Å [cuboctahedron]. In2 has 2 Co at 2.69 Å, 7 In (1 at 2.87 and 6 at 3.23 Å) and 2 Ce at 3.23 Å. The shortest Ce–Co distance is 3.72 Å.", "Formation energy: −0.263 eV per atom, from fcc Ce (space group Fm-3m), ferromagnetic hcp Co (space group P6_3/mmc) and fcc In (space group Fm-3m, not its usual form).", "Magnetism: ferromagnetic, with a net moment of 0.85 μB per formula unit (μ₀M = 0.064 T). The moments within atomic spheres, whose radii are about 0.4 of each atom's shortest bond and so grow with it, are Ce 0.68 μB.", "This is the lowest state found from eight collinear starts. On the structure relaxed from parallel spins, rougher runs with fewer k-points give the states these energies in meV per Ce, by the share of Ce–Ce pairs that are opposed: parallel, 0; none at 4.56 Å and all at 7.44 Å, +5.5; half at 4.56 Å and all at 7.44 Å, +7.3; half at 4.56 Å and none at 7.44 Å, +7.3; all at 4.56 Å and all at 7.44 Å, +9.7. With the full k-points, and relaxed only where that promised a gain, the best other state lies 7.2 meV per Ce higher. The list leaves out further states, from +10.8 up.", "Band gap (revPBE+D3): none, so it is a metal. The density of states at the Fermi level, averaged over about 0.1 eV, is 0.92 per eV per atom. Its spin polarisation is 44%, in favour of the majority spin."]}, "run_times": {"this_calculation": ["revPBE+D3 single point, 11 runs: from 7 s (7 atoms, 75 k-points, spin-polarised) to 2.7 min (7 atoms, 576 k-points, spin-polarised) on 4 vCPUs, summing to 14 min.", "revPBE+D3 single point, 4 runs (spin-polarised, light settings): from 25 s (14 atoms, 128 k-points) to 4.3 min (28 atoms, 48 k-points) on 16 vCPUs, summing to 6.5 min.", "revPBE+D3 relaxation (7 atoms, 256 k-points, spin-polarised, 5 steps): 62 s on 4 vCPUs (AMD EPYC).", "revPBE+D3 single point with band energies (7 atoms, 576 k-points, bands at 157 k-points, spin-polarised): 44 s on 16 vCPUs (Intel Xeon).", "s-dftd3, D3 dispersion energies at several volumes (7 atoms): 2 s on 4 vCPUs (AMD EPYC).", "Together these used 2.9 vCPU-hours."]}}